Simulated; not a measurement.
{"formula": "CsCeTe4", "space_group": "P4/nbm", "property": "relaxed structure and formation energy", "method": {"name": "r²SCAN+rVV10", "program": "dft"}, "notes": ["A learned potential took the relaxation's first steps, and DFT finished it. No distortion of lower symmetry was looked for, except any that an order of spins or orbitals brings, so the crystal may be unstable against one.", "The values with spin–orbit coupling rest on a further run, with no atom moved and the spins started along c. All the others leave it out.", "The hull is built from a list of measured and predicted phases of these elements, in the same method. Most of those were relaxed by a learned potential and then loosely by DFT, which in a few left the potential's cell as it was.", "The formation energy is relative to bcc Cs, fcc Ce and trigonal Te.", "Our list of phases has no other structure of this formula, so none was compared.", "r²SCAN leaves the 4f electron of trivalent Ce at the Fermi level, which can make an insulator a metal. A partly filled 4f shell has several states in r²SCAN, and a calculation can end in one that is up to 0.1 eV per atom above the lowest.", "Beside the open 4f shell of trivalent Ce, Eu or Yb, the gap in r²SCAN+rVV10 usually opens at the 4f levels, and was 4 to 8 times too narrow in our tests on five oxides.", "r²SCAN+rVV10 can choose the wrong magnetic order, or give one to a crystal that really has none.", "The moment on Ce is the spin alone, without the orbital moment, which opposes the spin and is usually larger."], "caution": "Some of these results are doubtful; see the notes after them.", "structure": {"origin_choice": 2, "cell": {"a": 6.982, "c": 9.48}, "sites": [["Cs", "2a", 0.25, 0.25, 0], ["Ce", "2b", 0.25, 0.25, 0.5], ["Te", "8m", 0.1085, 0.8915, 0.3003]], "relaxed_in": "r²SCAN+rVV10", "before_relaxation": {"source": "a calculated one from the Open Quantum Materials Database", "space_group": "P4/nbm", "origin_choice": 2, "cell": {"a": 7.034, "c": 9.715}, "sites": [["Cs", "2a", 0.25, 0.25, 0], ["Ce", "2b", 0.25, 0.25, 0.5], ["Te", "8m", 0.1075, 0.8925, 0.2992]]}}, "values": {"formation_energy_eV_per_atom": -1.154, "energy_above_hull_meV_per_atom": 3, "cohesive_energy_eV_per_atom": 3.68, "band_gap_eV": 0.61, "gap_is_direct": false, "least_direct_gap_eV": 0.73, "density_g_per_cm3": 5.63, "volume_Å3_per_atom": 38.51, "magnetic_order": "ferromagnetic", "kind_of_order_is_decided_in_this_method": false, "net_moment_μB_per_formula_unit": 1.0, "formation_energy_with_spin_orbit_eV_per_atom": -1.148, "band_gap_with_spin_orbit_eV": 0.57, "dimensions_of_bonding": 3, "is_polar": false, "nearest_neighbours_Å": {"Te–Te": 2.8, "Ce–Te": 3.29, "Cs–Te": 3.92}, "neighbours": {"Cs": "8 Te at 3.92 Å", "Ce": "8 Te at 3.29 Å [CeTe₈ square antiprism]", "Te": "1 Te at 2.80 Å, 2 Ce at 3.29 Å and 2 Cs at 3.92 Å"}, "lowest_mixture_of_other_formulas": [{"formula": "CeTe3", "space_group": "Cmcm", "share_of_atoms": 0.533, "formation_energy_eV_per_atom": -1.173, "structure_is_from": "the Materials Project"}, {"formula": "Cs2Te3", "space_group": "Cmc2_1", "share_of_atoms": 0.333, "formation_energy_eV_per_atom": -0.924, "structure_is_from": "the Materials Project"}, {"formula": "CsCeTe2", "space_group": "R-3m", "share_of_atoms": 0.133, "formation_energy_eV_per_atom": -1.679, "structure_is_by_analogy": true}], "energy_above_that_mixture_meV_per_atom": 3}, "notes_on_the_results": {"notes": ["Through its 8 Te, Ce shares edges with 4 Ce. That count leaves out Cs.", "The relaxed crystal is itself among the listed phases, one built by analogy with a form of CsGdTe₄.", "The magnetic order is undecided, since the states that were compared may fill their orbitals differently.", "The band gap is indirect, from Z to a point near k = (0.44, 0, 0.5). Both edges of the gap belong to the majority spin. The least direct gap within one spin lies at a point near k = (0.41, 0, 0.47). Here k is in the reciprocal axes of the conventional cell."], "on_the_method": {"known_error": "On compounds with a large volume per atom in our tests, it missed measured formation enthalpies by 0.06 eV per atom and volumes by 1.7% on average. Its competing phases and elements may have used any of our builds. Put on one zero, their energies agreed within 0.13 meV per atom in nine of ten, but about one magnetic run in fifty ended in another state."}}, "run_times": {"relaxation_and_ground_state": ["The learned potential PET-MAD, first guess at the structure, which DFT may not use (12 atoms): 12 s on 4 vCPUs (AMD EPYC).", "r²SCAN+rVV10 single point, 7 runs (12 atoms, spin-polarised): from 41 s (36 k-points, light settings) to 1.9 min (36 k-points) on 4 vCPUs, summing to 7.9 min.", "r²SCAN+rVV10 single point, 9 runs (spin-polarised): from 30 s (24 atoms, 18 k-points, light settings) to 20 min (24 atoms, 75 k-points) on 16 vCPUs, summing to 29 min.", "r²SCAN+rVV10 relaxation, 4 runs (spin-polarised): from 58 s (12 atoms, 96 k-points, 2 steps) to 16 min (24 atoms, 4×4×4 k-mesh, 4 steps) on 16 vCPUs (AMD EPYC), summing to 21 min.", "r²SCAN+rVV10 relaxation (24 atoms, 75 k-points, spin-polarised, 4 steps): 16 min on 32 vCPUs (AMD EPYC).", "r²SCAN+rVV10 single point (12 atoms, 36 k-points, light settings): 9 s on 4 vCPUs (AMD EPYC).", "r²SCAN+rVV10 single point with band energies, 4 runs (12 atoms, spin-polarised): from 43 s (36 k-points, bands at 17 k-points) to 75 s (128 k-points, bands at 39 k-points) on 16 vCPUs, summing to 4.1 min.", "r²SCAN+rVV10+SOC single point with band energies (12 atoms, 36 k-points, bands at 17 k-points): 3.2 min on 16 vCPUs (AMD EPYC).", "Together these used 24 vCPU-hours."]}}